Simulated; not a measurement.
{"formula": "MnGeO", "space_group": "Imm2", "property": "magnetic ordering temperature, exchange couplings and magnons", "method": {"name": "r²SCAN linear response, with a classical Monte Carlo", "program": "The DFT code and UppASD 6.0.2"}, "notes": ["These values belong to the calculated collinear order, which may well not be the real one, and another order would have others.", "The spins are turned slightly, with all the electrons free to relax, and the energy is mapped on E = −Σ J e·e over pairs of unit vectors, so a positive J favours parallel spins.", "The Curie–Weiss temperature is much rougher than an ordering temperature, and can have the wrong sign where couplings compete.", "A coupling's neighbours are the number of such pairs that an atom of its first site has, on average.", "An element's sites are numbered as they come in the structure.", "The remaining notes are on the crystal's structure and ground state.", "Without a U, r²SCAN can turn an insulating oxide or halide with moments into a metal.", "r²SCAN can give a metal moments that are too large, or that the real one lacks, and can choose the wrong order.", "r²SCAN's large moments on Mn made several metals' volumes over 5% too large in our tests."], "caution": "Some of these results are doubtful; see the notes after them.", "values": {"neel_temperature_K": null, "mean_field_temperature_K": null, "curie_weiss_temperature_K": 76, "model_keeps_the_order": null, "magnon_bandwidth_meV": null, "mean_spins_with_what_they_induce_μB": {"Mn1": 4.37, "Mn2": 4.51}, "chief_couplings": [{"pair": "Mn1–Mn2", "distance_Å": 3.04, "neighbours": 2, "spins": "opposed", "J_meV": -9.5}, {"pair": "Mn1–Mn2", "distance_Å": 3.04, "neighbours": 2, "spins": "parallel", "J_meV": -3.4}, {"pair": "Mn1–Mn2", "distance_Å": 5.77, "neighbours": 1, "spins": "parallel", "J_meV": 30.6}, {"pair": "Mn1–Mn2", "distance_Å": 5.77, "neighbours": 1, "spins": "parallel", "J_meV": 20.7}, {"pair": "Mn1–Mn2", "distance_Å": 8.25, "neighbours": 1, "spins": "opposed", "J_meV": -5.2}, {"pair": "Mn1–Mn2", "distance_Å": 8.25, "neighbours": 1, "spins": "opposed", "J_meV": -3.1}, {"pair": "Mn1–Mn1", "distance_Å": 3.4, "neighbours": 2, "spins": "opposed", "J_meV": -15.1}, {"pair": "Mn1–Mn1", "distance_Å": 4.1, "neighbours": 2, "spins": "parallel", "J_meV": 28.4}, {"pair": "Mn2–Mn2", "distance_Å": 3.4, "neighbours": 2, "spins": "opposed", "J_meV": -7.5}, {"pair": "Mn2–Mn2", "distance_Å": 4.1, "neighbours": 2, "spins": "parallel", "J_meV": 2.4}]}, "structure": {"cell": {"a": 3.402, "b": 4.097, "c": 12.266}, "sites": [["Mn", "2a", 0, 0, 0], ["Mn", "2a", 0, 0, 0.3804], ["Ge", "2b", 0, 0.5, 0.1645], ["Ge", "2b", 0, 0.5, 0.6997], ["O", "2b", 0, 0.5, 0.0008], ["O", "2b", 0, 0.5, 0.4076]], "relaxed_in": "r²SCAN", "starting_structure": "a calculated one from the Alexandria database"}, "ground_state": {"method": "r²SCAN", "program": "dft", "energy_above_hull_meV_per_atom": 281, "magnetic_order": "antiferromagnetic", "kind_of_order_is_decided_in_this_method": null}, "notes_on_the_results": {"notes": ["An oxide or a halide without a gap is often a false metal, whose couplings can be far from the real crystal's.", "In this calculation it is a metal. The moment on O1 (0.10 μB) counts as induced, and not as a spin. Induced moments are by Hirshfeld's partitioning.", "All of one atom's couplings add up to: Mn1 +156, Mn2 +107 meV. In such a sum each counts as positive where it favours this order. The model fades them out between 12 and 24 Å, and each sum is of the faded ones, though the chief couplings are given whole. Pairs that the crystal's symmetry relates have different couplings in this order, which no Heisenberg model on a rigid lattice would give. One cause may be that the order strains the cell, so that the pairs' lengths differ from those listed by up to 0.10 Å. The couplings are therefore averaged for all but the magnons, and then add up to: Mn1 +143, Mn2 +95.0 meV. In the model, parallel spins lie 49 meV per spin above this order, with the structure held.", "Cooled in UppASD, the model ends in a collinear state that may be only another domain of the calculated order, 0.25 meV per spin below this order. That gain is 0.4% of the cooled state's energy. In that state the Mn1–Mn2 pairs at 3.04 Å that are opposed in this order have a mean cosine of 0.00, and the Mn1–Mn2 pairs at 3.04 Å that are parallel in this order have a mean cosine of 0.00.", "In a classical Monte Carlo (UppASD) the cooled state orders at 272 K, against 479 K in mean field. Since that state may not be the calculated order, neither of its temperatures is given as a value. In one direction its order has next to no stiffness, since its layers or chains are hardly coupled or since couplings cancel, and a lone layer or chain of such spins never quite orders. So the Monte Carlo's figure is only an estimate: the temperature at which the order spreads across the finite sample that was simulated, or across one of its layers. Whether and where the real crystal orders would depend on its anisotropy and on quantum fluctuations, which are left out.", "The response is on a k-mesh of 576 points, with a smearing of 0.1 eV.", "A metal's distant couplings converge slowly. In our test on 142 metals of up to 16 atoms, by the force theorem, a k-mesh 1.5 times as fine, with the couplings faded out by 36 Å, changed the mean-field temperature by a median 1%. It changed those stiffnesses and magnon speeds that we would give as values by a median 3%, and one in ten by over 14%, and it reversed the order's stability against small turns in 9 of the metals.", "The remaining notes are on the crystal's structure and ground state.", "Whether the kind of order is decided isn't given, since it didn't pass our checks.", "In its magnetic order, a distortion strains the crystal by up to 1.0% and shifts atoms by up to 0.06 Å, which is averaged out in the structure that is given."]}, "run_times": {"this_property": ["r²SCAN single point (12 atoms, 108 k-points, spin-polarised, light settings): 13 s on 4 vCPUs (AMD EPYC).", "r²SCAN single point with exchange couplings (12 atoms, 576 k-points, spin-polarised): 12 min on 16 vCPUs (Intel Xeon).", "UppASD, classical Heisenberg Monte Carlo temperature scan with the model's ground state and spin waves (4 spins and 2,692 couplings per cell, supercells of some thousands of spins): 9.2 min on 4 vCPUs (AMD EPYC).", "Together these used 3.7 vCPU-hours."]}}